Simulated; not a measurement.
{"formula": "C34H20CaO8", "space_group": "P-1", "property": "effective masses", "method": {"name": "r²SCAN+rVV10 without spin–orbit coupling or phonons, as the bare bands' conductivity masses, averaged over each edge's carriers at 300 K", "program": "The DFT code and BoltzTraP2 26.3.1"}, "notes": ["A carrier's mass is the harmonic mean over directions.", "The distance to the next band is the least at one k-point, among the states within 0.1 eV of the edge.", "A density-of-states mass gives the effective density of states at 300 K, and can lie under the conductivity mass where a band isn't parabolic.", "Values are capped at 50 mₑ. A heavier mass is only rough, and the interpolation's noise can make it far too light.", "Coordinates of k are in the reciprocal axes of the conventional cell.", "The remaining notes are on the crystal's structure and ground state.", "The gap in r²SCAN+rVV10 is typically 20 to 30% too narrow, by our tests."], "caution": "Some of these results are doubtful; see the notes after them.", "values": {"electron_mass_mₑ": 11, "electron_masses_by_direction_mₑ": {"at 7° from a": 5.9, "at 24° from [1−1−1]": 16, "at 7° from [01−1]": 38}, "electron_density_of_states_mass_mₑ": 6.5, "effective_density_of_conduction_states_at_300_K_per_cm3": 4.1e+20, "conduction_bottom_at": "zone-boundary point k = (0, 0.5, 0.5)", "distance_to_the_next_conduction_band_eV": 0.47, "hole_mass_mₑ": 14, "hole_masses_by_direction_mₑ": {"at 2° from a": 5.1, "at 8° from c": 48, "at 3° from the normal to the ac plane": "over 50"}, "hole_density_of_states_mass_mₑ": 6.7, "effective_density_of_valence_states_at_300_K_per_cm3": 4.4e+20, "valence_top_at": "zone-boundary point k = (0.5, 0, 0.5)", "distance_to_the_next_valence_band_eV": 0.39}, "structure": {"cell": {"a": 4.983, "b": 10.962, "c": 15.073, "alpha": 83.25, "beta": 84.5, "gamma": 83.46}, "sites": [["Ca", "1a", 0, 0, 0], ["H", "2i", 0.0302, 0.2736, 0.5174], ["H", "2i", 0.0325, 0.1142, 0.2531], ["H", "2i", 0.0272, 0.3116, 0.8834], ["H", "2i", 0.1261, 0.5634, 0.2536], ["H", "2i", 0.1582, 0.2228, 0.3757], ["H", "2i", 0.3084, 0.8634, 0.2718], ["H", "2i", 0.355, 0.3846, 0.2131], ["H", "2i", 0.3856, 0.1885, 0.055], ["H", "2i", 0.4744, 0.4925, 0.3367], ["H", "2i", 0.4749, 0.7458, 0.4112], ["C", "2i", 0.021, 0.7425, 0.6586], ["C", "2i", 0.022, 0.3735, 0.5084], ["C", "2i", 0.0509, 0.3698, 0.742], ["C", "2i", 0.089, 0.8034, 0.7274], ["C", "2i", 0.0824, 0.5623, 0.5686], ["C", "2i", 0.1023, 0.4319, 0.5771], ["C", "2i", 0.1369, 0.3008, 0.8188], ["C", "2i", 0.1704, 0.6322, 0.6366], ["C", "2i", 0.1907, 0.3546, 0.6585], ["C", "2i", 0.3109, 0.756, 0.7752], ["C", "2i", 0.3681, 0.8158, 0.8531], ["C", "2i", 0.3703, 0.2176, 0.8142], ["C", "2i", 0.4013, 0.5896, 0.682], ["C", "2i", 0.4162, 0.2664, 0.6535], ["C", "2i", 0.4697, 0.6499, 0.7508], ["C", "2i", 0.4746, 0.1514, 0.8982], ["C", "2i", 0.491, 0.7995, 0.2691], ["O", "2i", 0.2145, 0.9015, 0.8815], ["O", "2i", 0.2844, 0.8938, 0.103], ["O", "2i", 0.3066, 0.1472, 0.9684], ["O", "2i", 0.4095, 0.2306, 0.1104]], "relaxed_in": "r²SCAN+rVV10", "starting_structure": "a measured one from the Crystallography Open Database"}, "ground_state": {"method": "r²SCAN+rVV10", "program": "dft", "energy_above_hull_meV_per_atom": 184, "magnetic_order": "none"}, "notes_on_the_results": {"notes": ["Holes, whose edge lies at the zone-boundary point k = (0.5, 0, 0.5): 5.07 mₑ at 2° from a, 48.3 at 8° from c and 430 at 3° from the normal to the ac plane, with a harmonic mean of 13.6. Their density-of-states mass, with all bands and valleys, is 6.75 mₑ. At the edge's own wavevector, the next band lies 0.44 eV lower. Among the states within 0.1 eV of the edge, that vertical distance falls to about 0.39 eV."], "on_the_method": {"known_error": "We have no test on bands as narrow as its electrons' and holes', whose masses depend strongly on the functional, and whose real carriers often hop as small polarons."}}, "run_times": {"this_property": ["r²SCAN+rVV10 single point with band energies, 5 runs (63 atoms, 16 k-points): from 13 s (bands at 1 k-point) to 96 s (bands at 320 k-points) on 16 vCPUs (AMD EPYC), summing to 4.4 min.", "BoltzTraP2, band interpolation and Boltzmann transport (63 atoms, 4 bands, 209 irreducible k-points): 3 s on 4 vCPUs (Intel Xeon).", "Together these used 70 vCPU-minutes."]}}